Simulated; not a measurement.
{"formula": "K3Fe2Br8", "space_group": "P-1", "property": "magnetic ground state among collinear orders", "method": {"name": "r²SCAN+U+rVV10 (U = 2.5 eV on Fe)", "program": "dft", "known_error": "On oxides and halides with a U in our tests, it told rightly whether a magnet has a net moment or is an antiferromagnet in 158 of 184, missed measured ordered moments by 0.3 μB on average, and gave an order to 10 of 11 that really have none. Its competing phases and elements may have used any of our builds. Put on one zero, their energies agreed within 0.13 meV per atom in nine of ten, but about one magnetic run in fifty ended in another state."}, "notes": ["The moments are spins alone, and a site's is that within a sphere whose radius is about 0.4 of its atom's shortest bond.", "A label such as Br3 counts that element's sites, in the structure's order.", "With a U, an order of the d orbitals can distort a crystal far more than it really does."], "caution": "Some of these results are doubtful; see the notes after them.", "values": {"magnetic_order": "antiferromagnetic", "kind_of_order_is_decided_in_this_method": false, "net_moment_μB_per_formula_unit": 0.0, "site_moments_μB": {"Fe": [3.74, -3.74], "Br3": [0.09, -0.09], "Br2": [0.08, -0.08], "Br1": [0.08, -0.08], "Br4": [0.08, -0.08]}, "list_of_orders_from_another_structure_or_filling": [{"order": "the ground state's order (spins opposed in none of the Fe–Fe pairs at 5.10 Å, none at 5.77 Å and half at 5.84 Å)", "energy_meV_per_magnetic_atom": -2.9}, {"order": "spins opposed in none of the Fe–Fe pairs at 5.10 Å, none at 5.77 Å and all at 5.84 Å", "energy_meV_per_magnetic_atom": -1.7}, {"order": "spins opposed in none of the Fe–Fe pairs at 5.10 Å, all at 5.77 Å and half at 5.84 Å", "energy_meV_per_magnetic_atom": -1.3}, {"order": "spins opposed in none of the Fe–Fe pairs at 5.10 Å, all at 5.77 Å and none at 5.84 Å", "energy_meV_per_magnetic_atom": -1.2}, {"order": "parallel spins", "energy_meV_per_magnetic_atom": 0}, {"order": "spins opposed in all of the Fe–Fe pairs at 5.10 Å, none at 5.77 Å and half at 5.84 Å", "energy_meV_per_magnetic_atom": 6.1}]}, "structure": {"cell": {"a": 7.397, "b": 7.417, "c": 9.925, "alpha": 111.57, "beta": 90.21, "gamma": 119.52}, "sites": [["K", "1a", 0, 0, 0], ["K", "2i", 0.2009, 0.4023, 0.6014], ["Fe", "2i", 0.4093, 0.8154, 0.2212], ["Br", "2i", 0.2002, 0.5243, 0.3046], ["Br", "2i", 0.2165, 0.0142, 0.6878], ["Br", "2i", 0.3227, 0.6404, 0.9569], ["Br", "2i", 0.3303, 0.1105, 0.3119]], "relaxed_in": "r²SCAN+U+rVV10 (U = 2.5 eV on Fe)", "starting_structure": "a calculated one from the Alexandria database"}, "ground_state": {"method": "r²SCAN+U+rVV10", "program": "dft", "energy_above_hull_meV_per_atom": 55}, "notes_on_the_results": {"notes": ["By their coarse meshes of k-points, the list's energies can be several meV off.", "The runs in the list of orders had another structure, spin state or filling of the orbitals than the ground state, so their energies don't measure the coupling of its spins.", "The crystal's relaxation began in space group R-3m with 13 atoms in the primitive cell, and didn't keep that symmetry.", "The magnetic order is undecided, since the lowest states are too close to rank with confidence. One of them has a net moment of 9.0 μB per formula unit, and the values are for another. Spins are parallel out to 5.82 Å, and opposed in all of the Fe–Fe pairs at 5.84 Å and in none at 5.88 Å. The spins form (110) layers 1.6 to 1.9 Å apart, two up and two down.", "This is the lowest state found from 13 collinear starts. The list's distances and energies, per Fe, are from rougher runs with fewer k-points, on the structure to which parallel spins first relaxed. With the two compared states relaxed and with the full k-points, this state lies 2.5 meV per Fe below parallel spins. The list leaves out further states, from +2.5 up.", "Parallel spins gain 52 meV per Fe by a distortion that changes the crystal's symmetry, to which an opposed order led, and the comparison allows for that.", "The electrons with a U may settle in several states, and this is the lowest that a search found in this cell. The orbitals with a U have less symmetry than the starting structure, and the atoms were free to follow. A run that starts from free atoms' orbitals, with high parallel spins, ends instead in another metallic state. That lies 32 meV per atom above the lowest state that a search of the orbitals finds, with both on a starting guess that a learned potential had relaxed and DFT hadn't.", "The ground state's Fermi level lies less than 0.1 eV above a gap of about 1.0 eV, with 2 electrons between them for every 26 atoms, and less than 0.1 eV below a gap of about 1.7 eV, with 2 holes between them for every 26 atoms.", "The crystal comes out as a metal with its U, which suits insulators: a U favours moments, and an order of charges or orbitals that would open a gap can be missed."]}}